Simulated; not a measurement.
{"formula": "AgCu2AsS4", "space_group": "I-42m", "property": "large polarons", "method": {"name": "r²SCAN, by Fröhlich's model and Feynman's solution of it, from the band masses, the Born charges and the vibrations at Γ", "program": "dft", "known_error": "In our tests on six simple semiconductors and halides, the electrons' coupling lay within 20% of the value that follows from measurements in five (listed by Devreese, arXiv:cond-mat/0004497) and was half of it in CuCl (whose measured phonon we took from memory), and holes, edges of d or f bands and compounds of Pb, Bi or Po weren't tested."}, "notes": ["Spin–orbit coupling is left out. Where an edge is made of the levels of As, other than s levels, it can change that carrier's mass severalfold, and the other values change with the mass.", "Masses are in electron masses, at the polar phonons' energy from each band edge, and α is the Fröhlich coupling. The model leaves out short-range forces, which can trap a carrier whatever its α.", "Here k is in the reciprocal vectors of the cell that is given.", "The remaining notes are on the crystal's structure and ground state.", "r²SCAN puts Cu's and Ag's filled d levels too high, so such a compound's gap is typically 0.6 to 1.1 eV too narrow, and can close."], "caution": "Some of these results are doubtful; see the notes after them.", "structure": {"cell": {"a": 5.53, "c": 10.172}, "sites": [["Ag", "2a", 0, 0, 0], ["Cu", "4d", 0, 0.5, 0.25], ["As", "2b", 0, 0, 0.5], ["S", "8i", 0.2265, 0.2265, 0.3661]], "relaxed_in": "r²SCAN", "starting_structure": "a calculated one from the Alexandria database"}, "values": {"electron_frohlich_coupling": 0.088, "electron_polaron_binding_meV": 2.7, "electron_polaron_mass_m_e": 0.13, "hole_frohlich_coupling": 0.162, "hole_polaron_binding_meV": 4.9, "hole_polaron_mass_m_e": 0.42, "mean_longitudinal_polar_phonon_meV": 31}, "ground_state": {"method": "r²SCAN", "program": "dft", "energy_above_hull_meV_per_atom": 21, "magnetic_order": "none"}, "notes_on_the_results": {"notes": ["ε∞ is 12.05 and ε₀ is 14.0, and 1/ε∞ − 1/ε₀, as a mean over directions, is 0.0118. The longitudinal polar modes that screen most lie between 18 and 44 meV.", "Electrons, at Γ: the conductivity mass is 0.13, and α uses ⟨√m⟩² = 0.12. Summed over the polar modes, α is 0.09, and with a mean phonon of 31 meV the length √(ħ/2mω) is 32.5 Å. The polaron is bound by 2.7 meV, and its mass is 0.13. Another valley at the zone-boundary point k = (0.5, 0.5, 0), 0.12 eV further from the gap, is left out.", "Holes, at Γ: the conductivity mass is 0.40, and α uses ⟨√m⟩² = 0.38. Summed over the polar modes, α is 0.16, and with a mean phonon of 30 meV the length √(ħ/2mω) is 18.2 Å. The polaron is bound by 4.9 meV, and its mass is 0.42. With the band's anisotropy, the coupling adds to the polaron's mass, to first order, as α = 0.20 would in a round band. By direction and band, the masses run from about 0.092 to 0.69 or more, so one mass stands for them only roughly.", "Each band within 0.12 eV of an edge is calculated out to 0.4 Å⁻¹ from it, and interpolated smoothly between the calculated directions. The conductivity mass is from the carriers' mean squared speed in those bands, by Boltzmann's weights. Their kT is set to two fifths of the phonons' energy, so that a parabolic band's current would be carried at that energy.", "For the coupling and the range of masses, a band is taken as a parabola in each direction, which understates α and the polaron's mass where it flattens further out. Where it doesn't reach the phonons' energy, the parabola is fitted where it comes nearest to that, and is rough. In the coupling, a split-off band counts by its Boltzmann factor at 300 K, or is left out if it's over 0.04 eV away and flat in some direction. A polaron's mass is the conductivity mass times the factor that Feynman's whole solution gives for the ellipsoid that best fits its band.", "With so narrow a calculated gap, ε∞ and a light band's mass can be far off, and the polarons' values with them."]}, "run_times": {"this_property": ["r²SCAN DFPT Γ-point phonons, permittivity and Born charges with their ground state (8 atoms, 245 k-points, 245-point k-mesh for the density and further k-points of its own for the field's response): 40 s on 16 vCPUs (AMD EPYC).", "r²SCAN single point with band energies (8 atoms, 147 k-points, bands at 49 k-points): 4 s on 16 vCPUs (AMD EPYC).", "r²SCAN single point with band energies, 3 runs (8 atoms, 147 k-points, bands at 4 k-points): 8 to 14 s each on 4 vCPUs, summing to 36 s.", "Together these used 14 vCPU-minutes."]}}